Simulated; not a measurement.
{"material": "TaC on Ge(001)", "family": "metallic compounds on silicon and germanium", "design": {"semiconductor": "Ge", "face": "(001)", "contact": "TaC"}, "name": "TaC on Ge(001)", "semiconductor": "Ge", "semiconductor_face": "(001)", "contact": "TaC", "contact_structure": "rock salt", "contact_space_group": "Fm-3m", "spin": "none, so any magnetic order is left out", "terminating_element": null, "segregated_element": null, "method": "Periodic cells of alternating semiconductor and contact, each with two interfaces and its own orientation of the contact, which takes the strain. The learned potential PET-MAD chose each cell's endings and arrangement. Our DFT code then relaxed all but the semiconductor's middle in r²SCAN (PAW, 480 eV). A barrier joins r²SCAN's Fermi level to the bulk's HSE06 band edges through the electrostatic potential in that middle, with spin–orbit coupling in the valence edge. It and the interface energy are means of the cell's two interfaces. The interface energy is against the bulk semiconductor and the strained contact, whose strain energy is the learned potential's, at the chemical potentials given, which are in the middle of any range that is left free, and against the pure element for any added atoms. That with no reservoir has each cell at the potentials that favour it least, of those that the two crystals allow. A relaxation has settled once its forces are under 0.12 eV/Å and the next step promises under 0.03 eV, or once they are under 0.35 eV/Å and two steps have gained under 0.03 eV.", "check_against_measurements": {"summary": "This method failed its comparison with measurements on such contacts. Against published barriers of 12 compound contacts on Si and Ge, half of them sputtered nitrides and most with one reading, it was 0.30 eV off (root mean square). The difference between two contacts was 0.36 eV off, which is worse than the 0.26 eV of predicting none, and had the right sign in only 7 of 18 pairs that differ by 0.2 eV or more. Three of the nitrides, including the worst miss, had an amorphous layer at the interface, which the calculation lacks, but it fails without them too. SiGe and interface energies are unchecked. So these values are this method's, and aren't known to be a real contact's.", "properties": {}}, "known_limit": "In the comparison with measurements, six of the seven contacts on Ge whose electron barriers were calculated under 0.35 eV measure 0.49 to 0.60 eV. So a low calculated electron barrier on Ge, or a high one for holes, is probably not a real contact's.", "notes": ["every interface is clean and at 0 K; the search lets the outer 3 to 4 Å of each crystal mix, which for a reactive metal can take up most or all of the contact, as that may be only 11 Å thick", "the search is short and can miss the lowest arrangement, and the barriers have no image lowering or band bending", "the k-mesh is shifted to leave out the zone's centre, so states at a band's very edge aren't sampled; a negative barrier means that the Fermi level lies in the band, and its size is rough", "VASP supplied the band edges' small steps from the k-mesh to the true extrema, and the spin–orbit shift"], "caution": "Some of these results are doubtful; see the notes after them.", "electron_barrier_eV": 0.68, "hole_barrier_eV": -0.03, "hse06_band_gap_eV": 0.65, "interface_energy_J_per_m2": 1.47, "interface_energy_with_no_reservoir_J_per_m2": 2.13, "values_are": "means over the cells", "cells_without_a_result": 0, "barrier_standard_error_eV": 0.08, "barrier_standard_error_is": "from the 0.14 eV by which such a contact's cells usually scatter", "chemical_potentials_against_the_elements_eV": {"Ge": 0.0, "Ta": -0.74, "C": -0.74}, "cells": [{"contact_face": "(111)", "contact_strains_percent": [3.9, -0.1], "area_angstrom2": 80.5, "formula": "C45Ge78Ta54", "electron_barrier_eV": 0.6, "hole_barrier_eV": 0.05, "interface_energy_J_per_m2": 1.49, "depth_of_the_deepest_atom_whose_bonding_differs_from_the_bulks_angstrom": 4.1, "k_mesh": [6, 2, 1], "largest_force_eV_per_angstrom": 0.055, "relaxation_settled": true, "thickest_mixed_layer_angstrom": 0.0, "contact_atoms": 99, "contact_atoms_over_3.6_angstrom_from_the_semiconductors": 77, "structure_from_the_learned_potential": {"lattice_angstrom": [[4.013, 4.013, 0.0], [-12.04, 8.027, 0.0], [-0.752, 0.049, 36.216]], "species": ["Ta", "Ta", "Ta", "Ta", "Ta", "Ta", "Ta", "Ta", "Ta", "C", "C", "C", "C", "C", "C", "C", "C", "C", "Ta", "Ta", "Ta", "Ta", "Ta", "Ta", "Ta", "Ta", "Ta", "Ge", "Ge", "Ge", "Ge", "Ge", "Ge", "Ge", "Ge", "Ge", "Ge", "Ge", "Ge", "Ge", "Ge", "Ge", "Ge", "Ge", "Ge", "Ge", "Ge", "Ge", "Ge", "Ge", "Ge", "Ge", "Ge", "Ge", "Ge", "Ge", "Ge", "Ge", "Ge", "Ge", "Ge", "Ge", "Ge", "Ge", "Ge", "Ge", "Ge", "Ge", "Ge", "Ge", "Ge", "Ge", "Ge", "Ge", "Ge", "Ge", "Ge", "Ge", "Ge", "Ge", "Ge", "Ge", "Ge", "Ge", "Ge", "Ge", "Ge", "Ge", "Ge", "Ge", "Ge", "Ge", "Ge", "Ge", "Ge", "Ge", "Ge", "Ge", "Ge", "Ge", "Ge", "Ge", "Ge", "Ge", "Ge", "Ta", "Ta", "Ta", "Ta", "Ta", "Ta", "Ta", "Ta", "Ta", "C", "C", "C", "C", "C", "C", "C", "C", "C", "Ta", "Ta", "Ta", "Ta", "Ta", "Ta", "Ta", "Ta", "Ta", "C", "C", "C", "C", "C", "C", "C", "C", "C", "Ta", "Ta", "Ta", "Ta", "Ta", "Ta", "Ta", "Ta", "Ta", "C", "C", "C", "C", "C", "C", "C", "C", "C", "Ta", "Ta", "Ta", "Ta", "Ta", "Ta", "Ta", "Ta", "Ta", "C", "C", "C", "C", "C", "C", "C", "C", "C"], "cartesian_positions_angstrom": [[3.524, 3.906, -15.045], [-4.042, 7.457, -15.042], [-7.203, 6.564, -15.035], [0.39, 3.021, -15.023], [-6.289, 9.709, -15.041], [-9.412, 8.803, -15.022], [-4.941, 4.337, -14.983], [-2.754, 2.133, -14.986], [-1.824, 5.235, -14.966], [-10.733, 7.457, -13.766], [2.195, 2.557, -13.759], [-4.525, 9.275, -13.768], [-0.94, 1.693, -13.75], [-7.636, 8.36, -13.777], [-5.386, 6.133, -13.749], [-2.25, 7.019, -13.713], [-0.066, 4.826, -13.685], [-3.152, 3.896, -13.68], [-5.838, 7.913, -12.674], [1.76, 4.34, -12.643], [-6.778, 4.8, -12.615], [0.84, 1.196, -12.611], [-8.043, 10.153, -12.604], [-8.929, 7.061, -12.559], [-3.592, 5.714, -12.555], [-1.322, 3.428, -12.553], [-0.469, 6.638, -12.472], [3.518, 3.781, -10.632], [0.499, 2.914, -10.582], [-7.183, 6.555, -10.567], [-9.518, 9.124, -10.555], [-4.164, 7.426, -10.58], [-5.129, 4.783, -10.534], [-2.68, 2.169, -10.379], [-6.178, 10.011, -10.35], [-1.832, 5.786, -10.267], [1.826, 4.182, -8.797], [-6.048, 7.988, -8.791], [-2.075, 3.923, -8.639], [-1.907, 7.696, -8.493], [-10.036, 7.842, -8.522], [-4.036, 8.056, -7.189], [3.903, 4.068, -7.177], [-8.001, 8.016, -7.119], [-0.077, 4.009, -7.126], [-3.971, 3.987, -7.048], [0.002, 2.01, -5.689], [-8.015, 6.017, -5.689], [-8.039, 10.066, -5.722], [0.006, 5.994, -5.659], [-4.019, 6.055, -5.702], [-6.02, 10.033, -4.257], [-2.007, 6.02, -4.257], [-6.02, 6.02, -4.257], [2.007, 2.007, -4.257], [-2.007, 2.007, -4.257], [-10.033, 8.027, -2.838], [-2.007, 8.027, -2.838], [-6.02, 8.027, -2.838], [2.007, 4.013, -2.838], [-2.007, 4.013, -2.838], [-4.013, 8.027, -1.419], [0.0, 4.013, -1.419], [-4.013, 4.013, -1.419], [-8.027, 8.027, -1.419], [4.013, 4.013, -1.419], [-8.027, 6.02, 0.0], [0.0, 6.02, 0.0], [-4.013, 6.02, 0.0], [-8.027, 10.033, 0.0], [0.0, 2.007, 0.0], [-2.007, 6.02, 1.419], [2.007, 2.007, 1.419], [-2.007, 2.007, 1.419], [-6.02, 6.02, 1.419], [-6.02, 10.033, 1.419], [-2.007, 8.027, 2.838], [2.007, 4.013, 2.838], [-2.007, 4.013, 2.838], [-6.02, 8.027, 2.838], [-10.033, 8.027, 2.838], [0.0, 4.013, 4.257], [-8.027, 8.027, 4.257], [4.013, 4.013, 4.257], [-4.013, 4.013, 4.257], [-4.013, 8.027, 4.257], [0.104, 5.992, 5.72], [-8.078, 10.051, 5.65], [0.082, 2.009, 5.692], [-4.036, 6.033, 5.687], [-8.002, 6.009, 5.733], [-2.003, 6.183, 7.09], [-6.111, 10.333, 7.071], [2.057, 2.09, 7.237], [-5.994, 6.041, 7.343], [-1.843, 1.846, 7.338], [-10.22, 8.222, 8.831], [-1.856, 8.018, 8.904], [2.675, 3.862, 8.942], [-6.944, 9.239, 9.105], [-7.896, 6.594, 9.138], [-2.562, 4.903, 9.12], [-0.514, 3.11, 9.126], [-4.881, 7.477, 9.121], [0.462, 6.21, 9.183], [-7.593, 11.401, 11.039], [1.288, 2.573, 11.118], [-3.148, 6.963, 11.119], [-8.485, 8.305, 11.125], [-4.035, 3.864, 11.167], [-1.794, 1.652, 11.204], [-6.238, 6.11, 11.239], [-5.299, 9.22, 11.186], [-0.883, 4.794, 11.182], [0.032, 1.171, 12.246], [-8.922, 10.126, 12.244], [-9.825, 7.001, 12.281], [-4.439, 5.658, 12.336], [0.905, 4.303, 12.315], [-6.688, 7.886, 12.318], [-3.534, 8.759, 12.332], [-1.345, 6.563, 12.33], [-2.232, 3.434, 12.325], [-10.25, 8.786, 13.53], [2.722, 3.862, 13.55], [-7.131, 9.682, 13.548], [-2.663, 5.216, 13.585], [-0.424, 2.973, 13.586], [-5.784, 4.307, 13.605], [-4.869, 7.454, 13.6], [-8.03, 6.562, 13.607], [0.457, 6.1, 13.606], [-8.451, 8.36, 14.845], [-5.336, 9.245, 14.858], [1.376, 2.552, 14.84], [-7.544, 11.479, 14.844], [-0.865, 4.764, 14.862], [-1.751, 1.647, 14.852], [-3.095, 7.008, 14.877], [-3.983, 3.882, 14.87], [-6.223, 6.124, 14.865], [0.041, 1.23, 16.141], [-8.879, 10.144, 16.132], [-2.187, 3.446, 16.155], [0.938, 4.344, 16.149], [-4.429, 5.677, 16.154], [-1.299, 6.561, 16.156], [-6.646, 7.918, 16.149], [-3.53, 8.809, 16.158], [-9.77, 7.026, 16.142], [-10.198, 8.827, 17.385], [-7.08, 9.718, 17.386], [-0.393, 3.02, 17.391], [2.732, 3.918, 17.385], [-2.628, 5.24, 17.396], [0.494, 6.137, 17.396], [-4.854, 7.474, 17.392], [-5.746, 4.348, 17.395], [-7.972, 6.592, 17.39], [-1.724, 1.695, 18.631], [1.403, 2.594, 18.626], [-3.946, 3.922, 18.648], [-0.826, 4.81, 18.639], [-6.179, 6.147, 18.632], [-3.054, 7.04, 18.639], [-8.396, 8.389, 18.627], [-5.281, 9.269, 18.621], [-7.512, 11.517, 18.624], [0.078, 1.278, 19.919], [-8.844, 10.186, 19.911], [-2.162, 3.49, 19.941], [0.964, 4.394, 19.929], [-4.376, 5.708, 19.937], [-1.269, 6.602, 19.938], [-6.602, 7.943, 19.917], [-3.476, 8.835, 19.924], [-9.731, 7.059, 19.905]]}, "structure_relaxed_in_r2scan": {"lattice_angstrom": [[4.013, 4.013, 0.0], [-12.04, 8.027, 0.0], [-1.059, 0.178, 36.434]], "species": ["Ta", "Ta", "Ta", "Ta", "Ta", "Ta", "Ta", "Ta", "Ta", "C", "C", "C", "C", "C", "C", "C", "C", "C", "Ta", "Ta", "Ta", "Ta", "Ta", "Ta", "Ta", "Ta", "Ta", "Ge", "Ge", "Ge", "Ge", "Ge", "Ge", "Ge", "Ge", "Ge", "Ge", "Ge", "Ge", "Ge", "Ge", "Ge", "Ge", "Ge", "Ge", "Ge", "Ge", "Ge", "Ge", "Ge", "Ge", "Ge", "Ge", "Ge", "Ge", "Ge", "Ge", "Ge", "Ge", "Ge", "Ge", "Ge", "Ge", "Ge", "Ge", "Ge", "Ge", "Ge", "Ge", "Ge", "Ge", "Ge", "Ge", "Ge", "Ge", "Ge", "Ge", "Ge", "Ge", "Ge", "Ge", "Ge", "Ge", "Ge", "Ge", "Ge", "Ge", "Ge", "Ge", "Ge", "Ge", "Ge", "Ge", "Ge", "Ge", "Ge", "Ge", "Ge", "Ge", "Ge", "Ge", "Ge", "Ge", "Ge", "Ge", "Ta", "Ta", "Ta", "Ta", "Ta", "Ta", "Ta", "Ta", "Ta", "C", "C", "C", "C", "C", "C", "C", "C", "C", "Ta", "Ta", "Ta", "Ta", "Ta", "Ta", "Ta", "Ta", "Ta", "C", "C", "C", "C", "C", "C", "C", "C", "C", "Ta", "Ta", "Ta", "Ta", "Ta", "Ta", "Ta", "Ta", "Ta", "C", "C", "C", "C", "C", "C", "C", "C", "C", "Ta", "Ta", "Ta", "Ta", "Ta", "Ta", "Ta", "Ta", "Ta", "C", "C", "C", "C", "C", "C", "C", "C", "C"], "cartesian_positions_angstrom": [[3.632, 3.776, -15.072], [-3.922, 7.329, -15.114], [-7.077, 6.446, -15.093], [0.516, 2.884, -15.1], [-6.154, 9.596, -15.079], [-9.293, 8.683, -15.067], [-4.828, 4.228, -15.028], [-2.631, 1.993, -15.034], [-1.681, 5.121, -15.035], [-10.603, 7.338, -13.809], [2.313, 2.433, -13.821], [-4.389, 9.154, -13.839], [-0.813, 1.571, -13.818], [-7.508, 8.248, -13.825], [-5.241, 6.023, -13.833], [-2.122, 6.914, -13.78], [0.057, 4.684, -13.764], [-3.037, 3.773, -13.747], [-5.691, 7.784, -12.76], [1.853, 4.204, -12.704], [-6.633, 4.708, -12.691], [0.962, 1.092, -12.687], [-7.917, 10.033, -12.644], [-8.788, 6.938, -12.593], [-3.439, 5.605, -12.615], [-1.22, 3.303, -12.638], [-0.351, 6.498, -12.521], [3.62, 3.689, -10.597], [0.611, 2.961, -10.633], [-6.86, 6.61, -10.63], [-9.462, 9.018, -10.585], [-4.097, 7.498, -10.623], [-4.953, 4.609, -10.587], [-2.409, 2.079, -10.38], [-6.071, 9.987, -10.318], [-1.81, 5.732, -10.285], [1.947, 4.17, -8.673], [-6.079, 8.042, -8.669], [-2.043, 3.896, -8.609], [-1.892, 7.624, -8.517], [-10.029, 7.798, -8.506], [-4.011, 8.031, -7.19], [3.958, 4.07, -7.109], [-8.014, 8.016, -7.08], [-0.031, 4.017, -7.13], [-3.968, 3.974, -7.05], [0.008, 2.034, -5.672], [-8.016, 6.0, -5.684], [-8.04, 10.054, -5.688], [0.005, 5.994, -5.65], [-4.018, 6.036, -5.695], [-6.02, 10.033, -4.257], [-2.007, 6.02, -4.257], [-6.02, 6.02, -4.257], [2.007, 2.007, -4.257], [-2.007, 2.007, -4.257], [-10.033, 8.027, -2.838], [-2.007, 8.027, -2.838], [-6.02, 8.027, -2.838], [2.007, 4.013, -2.838], [-2.007, 4.013, -2.838], [-4.013, 8.027, -1.419], [0.0, 4.013, -1.419], [-4.013, 4.013, -1.419], [-8.027, 8.027, -1.419], [4.013, 4.013, -1.419], [-8.027, 6.02, 0.0], [0.0, 6.02, 0.0], [-4.013, 6.02, 0.0], [-8.027, 10.033, 0.0], [0.0, 2.007, 0.0], [-2.007, 6.02, 1.419], [2.007, 2.007, 1.419], [-2.007, 2.007, 1.419], [-6.02, 6.02, 1.419], [-6.02, 10.033, 1.419], [-2.007, 8.027, 2.838], [2.007, 4.013, 2.838], [-2.007, 4.013, 2.838], [-6.02, 8.027, 2.838], [-10.033, 8.027, 2.838], [0.0, 4.013, 4.257], [-8.027, 8.027, 4.257], [4.013, 4.013, 4.257], [-4.013, 4.013, 4.257], [-4.013, 8.027, 4.257], [0.059, 5.99, 5.691], [-8.068, 10.054, 5.657], [0.037, 2.011, 5.701], [-4.025, 6.028, 5.674], [-8.028, 6.016, 5.74], [-2.005, 6.22, 7.1], [-6.117, 10.406, 7.11], [2.034, 2.101, 7.205], [-5.979, 5.981, 7.248], [-1.939, 1.836, 7.244], [-10.246, 8.282, 8.872], [-1.963, 8.041, 8.903], [2.429, 3.918, 8.968], [-7.081, 9.379, 9.17], [-7.949, 6.484, 9.205], [-2.59, 4.976, 9.166], [-0.624, 3.009, 9.22], [-5.181, 7.379, 9.221], [0.388, 6.26, 9.181], [-7.678, 11.495, 11.11], [1.214, 2.65, 11.221], [-3.254, 7.043, 11.182], [-8.605, 8.376, 11.196], [-4.126, 3.945, 11.228], [-1.862, 1.744, 11.291], [-6.353, 6.193, 11.347], [-5.413, 9.272, 11.281], [-0.974, 4.858, 11.276], [-0.062, 1.269, 12.348], [-9.009, 10.204, 12.333], [-9.922, 7.068, 12.367], [-4.535, 5.731, 12.41], [0.805, 4.379, 12.404], [-6.803, 7.955, 12.42], [-3.642, 8.838, 12.426], [-1.442, 6.642, 12.398], [-2.319, 3.518, 12.41], [-10.365, 8.858, 13.622], [2.626, 3.958, 13.62], [-7.216, 9.75, 13.615], [-2.754, 5.294, 13.656], [-0.521, 3.066, 13.687], [-5.889, 4.384, 13.666], [-4.966, 7.532, 13.681], [-8.123, 6.65, 13.7], [0.376, 6.188, 13.659], [-8.565, 8.42, 14.947], [-5.448, 9.303, 14.959], [1.257, 2.613, 14.942], [-7.661, 11.54, 14.94], [-0.975, 4.841, 14.966], [-1.868, 1.716, 14.958], [-3.208, 7.071, 14.964], [-4.095, 3.954, 14.966], [-6.341, 6.178, 14.97], [-0.106, 1.284, 16.282], [-9.01, 10.182, 16.24], [-2.327, 3.506, 16.283], [0.804, 4.39, 16.261], [-4.56, 5.734, 16.279], [-1.431, 6.62, 16.27], [-6.779, 7.968, 16.278], [-3.664, 8.86, 16.287], [-9.916, 7.074, 16.265], [-10.34, 8.865, 17.504], [-7.229, 9.758, 17.51], [-0.532, 3.064, 17.511], [2.591, 3.954, 17.507], [-2.764, 5.29, 17.518], [0.357, 6.188, 17.516], [-4.988, 7.518, 17.513], [-5.876, 4.397, 17.512], [-8.116, 6.638, 17.509], [-1.868, 1.738, 18.762], [1.262, 2.622, 18.739], [-4.094, 3.973, 18.781], [-0.959, 4.844, 18.741], [-6.324, 6.188, 18.743], [-3.189, 7.082, 18.758], [-8.544, 8.422, 18.743], [-5.427, 9.308, 18.735], [-7.66, 11.549, 18.752], [-0.09, 1.287, 20.056], [-9.009, 10.202, 20.056], [-2.322, 3.516, 20.08], [0.803, 4.412, 20.064], [-4.539, 5.737, 20.074], [-1.431, 6.629, 20.081], [-6.763, 7.977, 20.052], [-3.642, 8.866, 20.063], [-9.896, 7.084, 20.058]]}}, {"contact_face": "(100)", "contact_strains_percent": [0.6, 0.6], "area_angstrom2": 80.5, "formula": "C43Ge79Ta48", "electron_barrier_eV": 0.75, "hole_barrier_eV": -0.1, "interface_energy_J_per_m2": 1.53, "k_mesh": [4, 4, 1], "largest_force_eV_per_angstrom": 0.113, "relaxation_settled": true, "thickest_mixed_layer_angstrom": 0.0, "contact_atoms": 91, "contact_atoms_over_3.6_angstrom_from_the_semiconductors": 61, "structure_from_the_learned_potential": {"lattice_angstrom": [[4.013, 8.027, 0.0], [-8.027, 4.013, 0.0], [-2.418, 1.335, 36.24]], "species": ["C", "C", "C", "C", "C", "C", "C", "C", "Ta", "Ta", "Ta", "Ta", "Ta", "Ta", "Ta", "Ta", "Ta", "Ta", "Ta", "Ta", "Ta", "Ta", "Ta", "Ta", "C", "C", "C", "C", "Ge", "Ge", "Ge", "Ge", "Ge", "Ge", "Ge", "Ge", "Ge", "Ge", "Ge", "Ge", "Ge", "Ge", "Ge", "Ge", "Ge", "Ge", "Ge", "Ge", "Ge", "Ge", "Ge", "Ge", "Ge", "Ge", "Ge", "Ge", "Ge", "Ge", "Ge", "Ge", "Ge", "Ge", "Ge", "Ge", "Ge", "Ge", "Ge", "Ge", "Ge", "Ge", "Ge", "Ge", "Ge", "Ge", "Ge", "Ge", "Ge", "Ge", "Ge", "Ge", "Ge", "Ge", "Ge", "Ge", "Ge", "Ge", "Ge", "Ge", "Ge", "Ge", "Ge", "Ge", "Ge", "Ge", "Ge", "Ge", "Ge", "Ge", "Ge", "Ge", "Ge", "Ge", "Ge", "Ge", "Ge", "Ge", "Ge", "C", "C", "C", "C", "C", "C", "C", "Ta", "Ta", "Ta", "Ta", "Ta", "Ta", "Ta", "Ta", "Ta", "Ta", "Ta", "Ta", "Ta", "Ta", "Ta", "Ta", "C", "C", "C", "C", "C", "C", "C", "C", "Ta", "Ta", "Ta", "Ta", "Ta", "Ta", "Ta", "Ta", "C", "C", "C", "C", "C", "C", "C", "C", "Ta", "Ta", "Ta", "Ta", "Ta", "Ta", "Ta", "Ta", "C", "C", "C", "C", "C", "C", "C", "C"], "cartesian_positions_angstrom": [[2.924, 8.249, -15.134], [-2.084, 3.241, -15.135], [-4.127, 9.248, -15.144], [0.927, 4.251, -15.137], [-3.109, 6.221, -15.13], [-0.104, 7.264, -15.111], [-6.093, 5.223, -15.102], [-1.106, 10.231, -15.059], [-1.093, 5.242, -15.211], [-2.104, 8.246, -15.203], [-5.134, 7.186, -15.174], [-0.07, 2.22, -15.206], [-3.071, 11.296, -15.178], [1.892, 6.278, -15.212], [0.92, 9.271, -15.153], [-4.115, 4.193, -15.135], [3.068, 8.273, -13.056], [-4.134, 9.176, -13.076], [-1.888, 3.331, -13.064], [0.928, 4.222, -13.048], [-0.271, 7.194, -13.034], [-3.108, 6.301, -12.986], [-6.112, 5.297, -12.944], [-1.378, 10.16, -12.912], [-1.08, 5.258, -12.954], [-5.112, 7.25, -12.915], [-3.16, 11.259, -12.929], [-2.188, 8.201, -12.912], [-4.057, 4.096, -11.942], [1.861, 6.298, -11.776], [0.856, 9.266, -11.756], [0.037, 2.254, -11.389], [-2.945, 6.116, -10.11], [-2.453, 10.021, -10.045], [-5.601, 5.928, -9.948], [-1.84, 2.012, -9.816], [2.967, 6.0, -9.671], [-2.153, 4.178, -8.656], [-2.118, 8.012, -8.628], [-6.053, 3.956, -8.535], [-5.936, 7.984, -8.542], [2.151, 7.992, -8.427], [-0.041, 4.098, -7.246], [-0.033, 7.989, -7.224], [-4.047, 3.95, -7.111], [-3.995, 7.995, -7.028], [-7.951, 4.082, -6.984], [0.001, 9.973, -5.707], [-4.015, 5.964, -5.664], [-4.007, 10.041, -5.649], [-0.0, 2.124, -5.69], [-0.003, 6.033, -5.718], [2.007, 6.02, -4.257], [-2.007, 2.007, -4.257], [-2.007, 6.02, -4.257], [-2.007, 10.033, -4.257], [-6.02, 6.02, -4.257], [2.007, 8.027, -2.838], [-2.007, 4.013, -2.838], [-2.007, 8.027, -2.838], [-6.02, 4.013, -2.838], [-6.02, 8.027, -2.838], [-4.013, 8.027, -1.419], [0.0, 0.0, -1.419], [0.0, 4.013, -1.419], [0.0, 8.027, -1.419], [-4.013, 4.013, -1.419], [-4.013, 10.033, 0.0], [0.0, 2.007, 0.0], [0.0, 6.02, 0.0], [0.0, 10.033, 0.0], [-4.013, 6.02, 0.0], [-2.007, 6.02, 1.419], [-2.007, 10.033, 1.419], [-6.02, 6.02, 1.419], [2.007, 6.02, 1.419], [-2.007, 2.007, 1.419], [-2.007, 8.027, 2.838], [-6.02, 4.013, 2.838], [-6.02, 8.027, 2.838], [2.007, 8.027, 2.838], [-2.007, 4.013, 2.838], [0.0, 4.013, 4.257], [0.0, 8.027, 4.257], [-4.013, 4.013, 4.257], [-4.013, 8.027, 4.257], [0.0, 0.0, 4.257], [-0.048, 6.019, 5.686], [0.099, 10.033, 5.701], [-4.11, 6.004, 5.662], [-3.92, 10.051, 5.653], [-0.045, 2.001, 5.729], [2.068, 6.049, 6.984], [-1.892, 10.073, 7.098], [-2.144, 5.945, 7.083], [-6.081, 5.966, 7.163], [-1.992, 2.043, 7.29], [-2.031, 8.018, 8.393], [1.974, 4.059, 8.395], [2.018, 7.929, 8.596], [-5.917, 3.98, 8.712], [-2.221, 4.079, 8.766], [-0.006, 4.77, 9.631], [-0.082, 7.278, 9.659], [-4.043, 8.294, 9.79], [-3.947, 11.235, 9.974], [-4.44, 4.53, 10.709], [-3.498, 11.61, 12.006], [-0.508, 2.546, 12.151], [0.525, 9.579, 12.16], [-5.581, 7.578, 12.166], [-1.535, 5.59, 12.166], [1.526, 6.565, 12.173], [-2.45, 8.6, 12.18], [-3.474, 6.686, 12.178], [-4.549, 9.57, 12.236], [-2.416, 3.532, 12.264], [0.504, 4.59, 12.274], [-0.472, 7.578, 12.284], [-1.472, 10.494, 12.305], [-6.607, 5.66, 12.3], [2.461, 8.584, 12.321], [-3.496, 11.561, 14.392], [-1.548, 5.592, 14.436], [-5.506, 7.583, 14.446], [0.486, 9.593, 14.461], [1.496, 6.534, 14.469], [-2.511, 8.55, 14.468], [-4.502, 4.589, 14.494], [-0.502, 2.594, 14.476], [-3.535, 6.584, 14.324], [-2.514, 3.566, 14.361], [-6.533, 5.562, 14.377], [2.514, 8.573, 14.386], [-4.501, 9.579, 14.379], [-1.504, 10.592, 14.389], [0.475, 4.57, 14.417], [-0.489, 7.571, 14.432], [0.495, 4.575, 16.616], [-6.531, 5.572, 16.588], [-3.513, 6.581, 16.584], [-2.507, 3.564, 16.59], [2.497, 8.575, 16.589], [-4.527, 9.582, 16.604], [-1.504, 10.584, 16.595], [-0.498, 7.572, 16.636], [-3.515, 11.588, 16.647], [-2.51, 8.586, 16.683], [0.497, 9.584, 16.679], [1.502, 6.574, 16.678], [-5.528, 7.575, 16.663], [-4.522, 4.568, 16.657], [-1.512, 5.573, 16.667], [-0.506, 2.557, 16.682], [-0.492, 2.554, 18.908], [-3.522, 11.592, 18.93], [-4.523, 4.577, 18.91], [0.515, 9.581, 18.919], [1.511, 6.563, 18.9], [-5.531, 7.576, 18.894], [-2.526, 8.587, 18.921], [-1.497, 5.562, 18.906], [-4.521, 9.583, 18.836], [-3.515, 6.574, 18.819], [-0.507, 7.579, 18.874], [0.499, 4.563, 18.849], [-6.524, 5.562, 18.881], [-1.508, 10.59, 18.892], [-2.51, 3.564, 18.845], [2.509, 8.574, 18.839]]}, "structure_relaxed_in_r2scan": {"lattice_angstrom": [[4.013, 8.027, 0.0], [-8.027, 4.013, 0.0], [-2.301, 1.165, 36.241]], "species": ["C", "C", "C", "C", "C", "C", "C", "C", "Ta", "Ta", "Ta", "Ta", "Ta", "Ta", "Ta", "Ta", "Ta", "Ta", "Ta", "Ta", "Ta", "Ta", "Ta", "Ta", "C", "C", "C", "C", "Ge", "Ge", "Ge", "Ge", "Ge", "Ge", "Ge", "Ge", "Ge", "Ge", "Ge", "Ge", "Ge", "Ge", "Ge", "Ge", "Ge", "Ge", "Ge", "Ge", "Ge", "Ge", "Ge", "Ge", "Ge", "Ge", "Ge", "Ge", "Ge", "Ge", "Ge", "Ge", "Ge", "Ge", "Ge", "Ge", "Ge", "Ge", "Ge", "Ge", "Ge", "Ge", "Ge", "Ge", "Ge", "Ge", "Ge", "Ge", "Ge", "Ge", "Ge", "Ge", "Ge", "Ge", "Ge", "Ge", "Ge", "Ge", "Ge", "Ge", "Ge", "Ge", "Ge", "Ge", "Ge", "Ge", "Ge", "Ge", "Ge", "Ge", "Ge", "Ge", "Ge", "Ge", "Ge", "Ge", "Ge", "Ge", "Ge", "C", "C", "C", "C", "C", "C", "C", "Ta", "Ta", "Ta", "Ta", "Ta", "Ta", "Ta", "Ta", "Ta", "Ta", "Ta", "Ta", "Ta", "Ta", "Ta", "Ta", "C", "C", "C", "C", "C", "C", "C", "C", "Ta", "Ta", "Ta", "Ta", "Ta", "Ta", "Ta", "Ta", "C", "C", "C", "C", "C", "C", "C", "C", "Ta", "Ta", "Ta", "Ta", "Ta", "Ta", "Ta", "Ta", "C", "C", "C", "C", "C", "C", "C", "C"], "cartesian_positions_angstrom": [[2.871, 8.374, -15.138], [-2.154, 3.357, -15.148], [-4.177, 9.366, -15.134], [0.863, 4.364, -15.139], [-3.172, 6.356, -15.139], [-0.166, 7.376, -15.118], [-6.156, 5.36, -15.114], [-1.162, 10.366, -15.086], [-1.131, 5.333, -15.179], [-2.136, 8.374, -15.183], [-5.226, 7.33, -15.159], [-0.156, 2.332, -15.17], [-3.14, 11.435, -15.151], [1.837, 6.421, -15.176], [0.872, 9.387, -15.142], [-4.17, 4.312, -15.102], [3.004, 8.355, -13.036], [-4.194, 9.304, -13.05], [-1.979, 3.446, -13.051], [0.871, 4.354, -13.052], [-0.313, 7.303, -12.999], [-3.152, 6.433, -12.994], [-6.153, 5.429, -12.929], [-1.411, 10.269, -12.908], [-1.154, 5.375, -12.959], [-5.151, 7.377, -12.892], [-3.2, 11.372, -12.928], [-2.239, 8.328, -12.898], [-4.112, 4.256, -11.93], [1.789, 6.426, -11.723], [0.793, 9.353, -11.598], [-0.079, 2.353, -11.478], [-2.891, 6.116, -10.07], [-2.501, 10.07, -10.039], [-5.53, 5.939, -9.926], [-1.792, 1.988, -9.715], [2.934, 6.047, -9.636], [-2.136, 4.174, -8.61], [-2.119, 8.049, -8.628], [-6.067, 3.982, -8.511], [-5.955, 8.001, -8.554], [2.136, 7.989, -8.334], [-0.034, 4.097, -7.224], [-0.059, 7.992, -7.192], [-4.053, 3.955, -7.093], [-4.001, 7.995, -7.038], [-7.941, 4.077, -6.942], [-0.003, 9.982, -5.697], [-4.017, 5.974, -5.666], [-4.008, 10.031, -5.642], [0.001, 2.124, -5.673], [-0.005, 6.032, -5.702], [2.007, 6.02, -4.257], [-2.007, 2.007, -4.257], [-2.007, 6.02, -4.257], [-2.007, 10.033, -4.257], [-6.02, 6.02, -4.257], [2.007, 8.027, -2.838], [-2.007, 4.013, -2.838], [-2.007, 8.027, -2.838], [-6.02, 4.013, -2.838], [-6.02, 8.027, -2.838], [-4.013, 8.027, -1.419], [0.0, 0.0, -1.419], [0.0, 4.013, -1.419], [0.0, 8.027, -1.419], [-4.013, 4.013, -1.419], [-4.013, 10.033, 0.0], [0.0, 2.007, 0.0], [0.0, 6.02, 0.0], [0.0, 10.033, 0.0], [-4.013, 6.02, 0.0], [-2.007, 6.02, 1.419], [-2.007, 10.033, 1.419], [-6.02, 6.02, 1.419], [2.007, 6.02, 1.419], [-2.007, 2.007, 1.419], [-2.007, 8.027, 2.838], [-6.02, 4.013, 2.838], [-6.02, 8.027, 2.838], [2.007, 8.027, 2.838], [-2.007, 4.013, 2.838], [0.0, 4.013, 4.257], [0.0, 8.027, 4.257], [-4.013, 4.013, 4.257], [-4.013, 8.027, 4.257], [0.0, 0.0, 4.257], [-0.031, 6.018, 5.68], [0.091, 10.032, 5.685], [-4.106, 6.0, 5.65], [-3.934, 10.053, 5.647], [-0.048, 2.007, 5.723], [2.072, 6.043, 6.99], [-1.9, 10.085, 7.061], [-2.132, 5.981, 7.037], [-6.08, 5.958, 7.142], [-2.002, 2.026, 7.271], [-2.003, 8.034, 8.346], [1.982, 4.042, 8.385], [1.998, 7.929, 8.609], [-5.942, 3.964, 8.685], [-2.144, 4.106, 8.683], [0.021, 4.762, 9.648], [-0.099, 7.274, 9.647], [-4.009, 8.23, 9.747], [-3.942, 11.133, 9.938], [-4.172, 4.49, 10.407], [-3.405, 11.579, 12.0], [-0.463, 2.509, 12.179], [0.583, 9.525, 12.174], [-5.523, 7.522, 12.191], [-1.487, 5.542, 12.178], [1.568, 6.515, 12.194], [-2.403, 8.547, 12.208], [-3.409, 6.634, 12.179], [-4.507, 9.52, 12.247], [-2.372, 3.465, 12.276], [0.533, 4.54, 12.274], [-0.404, 7.525, 12.284], [-1.434, 10.44, 12.28], [-6.568, 5.62, 12.297], [2.525, 8.529, 12.308], [-3.409, 11.518, 14.362], [-1.494, 5.518, 14.415], [-5.447, 7.518, 14.413], [0.522, 9.593, 14.432], [1.534, 6.488, 14.45], [-2.447, 8.502, 14.46], [-4.448, 4.546, 14.442], [-0.436, 2.546, 14.473], [-3.467, 6.537, 14.357], [-2.453, 3.516, 14.392], [-6.482, 5.533, 14.38], [2.561, 8.526, 14.392], [-4.465, 9.532, 14.394], [-1.45, 10.526, 14.376], [0.552, 4.523, 14.432], [-0.443, 7.53, 14.444], [0.53, 4.534, 16.637], [-6.459, 5.473, 16.57], [-3.446, 6.506, 16.608], [-2.475, 3.538, 16.606], [2.568, 8.522, 16.602], [-4.48, 9.589, 16.616], [-1.463, 10.561, 16.574], [-0.42, 7.501, 16.633], [-3.458, 11.546, 16.637], [-2.458, 8.539, 16.676], [0.558, 9.532, 16.664], [1.559, 6.523, 16.677], [-5.466, 7.527, 16.661], [-4.464, 4.523, 16.629], [-1.451, 5.528, 16.664], [-0.451, 2.508, 16.674], [-0.422, 2.524, 18.912], [-3.48, 11.547, 18.943], [-4.471, 4.531, 18.932], [0.576, 9.524, 18.929], [1.544, 6.502, 18.928], [-5.457, 7.53, 18.91], [-2.454, 8.525, 18.912], [-1.454, 5.525, 18.918], [-4.467, 9.53, 18.836], [-3.466, 6.531, 18.833], [-0.451, 7.541, 18.895], [0.564, 4.513, 18.862], [-6.462, 5.514, 18.897], [-1.449, 10.538, 18.912], [-2.456, 3.514, 18.879], [2.56, 8.529, 18.846]]}}, {"contact_face": "(110)", "contact_strains_percent": [0.6, -5.2], "area_angstrom2": 80.5, "formula": "C36Ge80Ta49", "electron_barrier_eV": 0.7, "hole_barrier_eV": -0.05, "interface_energy_J_per_m2": 1.38, "depth_of_the_deepest_atom_whose_bonding_differs_from_the_bulks_angstrom": 4.4, "k_mesh": [4, 4, 1], "largest_force_eV_per_angstrom": 0.07, "relaxation_settled": true, "thickest_mixed_layer_angstrom": 0.5, "contact_atoms": 85, "contact_atoms_over_3.6_angstrom_from_the_semiconductors": 50, "structure_from_the_learned_potential": {"lattice_angstrom": [[4.013, 8.027, 0.0], [-8.027, 4.013, 0.0], [-0.305, -4.751, 34.97]], "species": ["C", "C", "C", "C", "C", "C", "Ta", "Ta", "Ta", "Ta", "Ta", "Ta", "Ta", "Ta", "Ta", "Ta", "Ta", "Ta", "C", "C", "C", "C", "C", "C", "Ta", "Ta", "Ta", "Ta", "Ta", "Ta", "Ge", "Ge", "Ge", "Ge", "Ge", "Ge", "Ge", "Ge", "Ge", "Ge", "Ge", "Ge", "Ge", "Ge", "Ge", "Ge", "Ge", "Ge", "Ge", "Ge", "Ge", "Ge", "Ge", "Ge", "Ge", "Ge", "Ge", "Ge", "Ge", "Ge", "Ge", "Ge", "Ge", "Ge", "Ge", "Ge", "Ge", "Ge", "Ge", "Ge", "Ge", "Ge", "Ge", "Ge", "Ge", "Ge", "Ge", "Ge", "Ge", "Ge", "Ge", "Ge", "Ge", "Ge", "Ge", "Ge", "Ge", "Ge", "Ge", "Ge", "Ge", "Ge", "Ge", "Ge", "Ge", "Ge", "Ge", "Ge", "Ge", "Ge", "Ge", "Ge", "Ge", "Ge", "Ge", "Ge", "Ta", "Ge", "Ge", "Ge", "Ge", "Ta", "Ta", "Ta", "Ta", "Ta", "Ta", "C", "C", "C", "C", "Ta", "C", "C", "Ta", "Ta", "Ta", "Ta", "Ta", "Ta", "Ta", "Ta", "Ta", "Ta", "Ta", "C", "C", "C", "C", "C", "C", "Ta", "C", "Ta", "C", "Ta", "C", "Ta", "C", "Ta", "C", "Ta", "C", "Ta", "C", "Ta", "C", "Ta", "C", "Ta", "C", "Ta", "C", "Ta", "C"], "cartesian_positions_angstrom": [[-1.333, 8.713, -15.746], [1.361, 7.349, -15.743], [-4.0, 10.037, -15.734], [-6.008, 6.024, -15.718], [-3.307, 4.68, -15.7], [-0.682, 3.357, -15.698], [-7.007, 4.018, -15.656], [-5.007, 8.032, -15.655], [-2.32, 6.694, -15.637], [-1.668, 1.343, -15.636], [-4.335, 2.692, -15.626], [0.35, 5.347, -15.623], [0.013, 8.034, -14.238], [2.686, 6.67, -14.184], [-2.66, 9.397, -14.185], [0.67, 2.685, -14.17], [-4.66, 5.356, -14.17], [-1.995, 4.023, -14.118], [-0.324, 0.659, -14.075], [-3.664, 7.383, -14.075], [-5.681, 3.365, -14.036], [1.693, 4.677, -14.034], [-3.015, 2.047, -14.03], [-0.976, 5.997, -14.028], [-1.745, 1.251, -12.572], [-2.252, 6.796, -12.57], [-7.007, 4.101, -12.579], [-5.02, 7.939, -12.575], [-4.41, 2.588, -12.464], [0.412, 5.451, -12.465], [0.015, 8.033, -11.603], [0.12, 2.902, -11.489], [-4.11, 5.132, -11.491], [-2.933, 9.392, -11.46], [2.952, 6.672, -11.453], [-1.515, 5.926, -10.128], [-2.491, 2.103, -10.125], [-6.002, 6.034, -10.089], [1.281, 5.981, -9.786], [-1.268, 10.078, -9.784], [-1.804, 7.95, -8.558], [1.813, 8.108, -8.56], [-2.001, 4.017, -8.582], [-5.983, 7.981, -8.536], [-6.044, 4.077, -8.548], [-3.921, 8.046, -7.195], [3.932, 8.015, -7.2], [0.009, 3.929, -7.117], [-4.014, 4.108, -7.119], [0.004, 8.03, -6.948], [-0.004, 10.105, -5.666], [-4.001, 6.083, -5.687], [-4.012, 10.038, -5.726], [-0.01, 1.951, -5.688], [0.006, 5.956, -5.665], [2.007, 6.02, -4.257], [-2.007, 2.007, -4.257], [-2.007, 6.02, -4.257], [-2.007, 10.033, -4.257], [-6.02, 6.02, -4.257], [2.007, 8.027, -2.838], [-2.007, 4.013, -2.838], [-2.007, 8.027, -2.838], [-6.02, 4.013, -2.838], [-6.02, 8.027, -2.838], [-4.013, 8.027, -1.419], [0.0, 0.0, -1.419], [0.0, 4.013, -1.419], [0.0, 8.027, -1.419], [-4.013, 4.013, -1.419], [-4.013, 10.033, 0.0], [0.0, 2.007, 0.0], [0.0, 6.02, 0.0], [0.0, 10.033, 0.0], [-4.013, 6.02, 0.0], [-2.007, 6.02, 1.419], [-2.007, 10.033, 1.419], [-6.02, 6.02, 1.419], [2.007, 6.02, 1.419], [-2.007, 2.007, 1.419], [-2.007, 8.027, 2.838], [-6.02, 4.013, 2.838], [-6.02, 8.027, 2.838], [2.007, 8.027, 2.838], [-2.007, 4.013, 2.838], [0.0, 4.013, 4.257], [0.0, 8.027, 4.257], [-4.013, 4.013, 4.257], [-4.013, 8.027, 4.257], [0.0, 0.0, 4.257], [0.077, 6.036, 5.695], [0.035, 10.012, 5.742], [-4.038, 6.011, 5.741], [-4.016, 10.042, 5.61], [-0.039, 2.002, 5.701], [2.105, 6.811, 6.958], [-1.965, 6.06, 7.107], [-2.087, 10.044, 7.072], [-6.101, 6.072, 7.177], [-1.975, 1.448, 7.197], [-6.45, 4.014, 8.528], [-2.09, 8.085, 8.596], [0.41, 7.761, 8.876], [-1.773, 4.251, 8.789], [-6.415, 7.53, 9.186], [-5.418, 9.799, 9.192], [-2.484, 1.966, 9.828], [-0.188, 0.698, 10.125], [-0.48, 5.868, 10.291], [-4.903, 3.133, 10.21], [-3.902, 7.521, 10.206], [-0.997, 8.583, 11.246], [-0.282, 3.296, 11.19], [-3.6, 10.087, 11.254], [1.68, 7.321, 11.265], [-5.693, 5.798, 11.266], [-2.904, 4.708, 11.287], [-6.962, 6.623, 12.739], [-4.971, 10.62, 12.757], [-2.305, 9.308, 12.768], [0.356, 7.983, 12.788], [-5.977, 8.626, 12.856], [-1.618, 3.958, 12.771], [-4.299, 5.292, 12.795], [-2.626, 1.948, 12.823], [-3.32, 7.317, 12.875], [-7.973, 4.611, 12.883], [-0.631, 5.973, 12.936], [-5.307, 3.274, 12.908], [-0.29, 3.266, 14.327], [1.724, 7.307, 14.347], [-3.635, 9.965, 14.359], [-5.644, 5.953, 14.348], [-0.962, 8.649, 14.364], [-2.966, 4.611, 14.36], [-4.66, 7.972, 14.415], [0.737, 5.277, 14.427], [-1.302, 1.282, 14.42], [-1.979, 6.64, 14.449], [-6.653, 3.949, 14.439], [-3.954, 2.609, 14.431], [-5.974, 8.632, 16.055], [-4.304, 5.288, 15.991], [-7.99, 4.623, 16.06], [-2.301, 9.306, 16.02], [-0.614, 5.959, 16.047], [-6.98, 6.626, 15.995], [-2.63, 1.947, 16.047], [-4.977, 10.641, 16.001], [-3.317, 7.306, 16.047], [-1.618, 3.95, 15.994], [-5.302, 3.28, 16.059], [0.38, 7.966, 16.001], [-0.289, 3.28, 17.615], [-6.649, 3.949, 17.677], [1.718, 7.298, 17.639], [-4.646, 7.968, 17.691], [-2.966, 4.627, 17.617], [-1.29, 1.274, 17.689], [-0.952, 8.628, 17.636], [0.708, 5.293, 17.686], [-5.639, 5.953, 17.618], [-3.965, 2.612, 17.685], [-3.648, 9.976, 17.638], [-1.962, 6.63, 17.668]]}, "structure_relaxed_in_r2scan": {"lattice_angstrom": [[4.013, 8.027, 0.0], [-8.027, 4.013, 0.0], [-0.25, -4.713, 34.945]], "species": ["C", "C", "C", "C", "C", "C", "Ta", "Ta", "Ta", "Ta", "Ta", "Ta", "Ta", "Ta", "Ta", "Ta", "Ta", "Ta", "C", "C", "C", "C", "C", "C", "Ta", "Ta", "Ta", "Ta", "Ta", "Ta", "Ge", "Ge", "Ge", "Ge", "Ge", "Ge", "Ge", "Ge", "Ge", "Ge", "Ge", "Ge", "Ge", "Ge", "Ge", "Ge", "Ge", "Ge", "Ge", "Ge", "Ge", "Ge", "Ge", "Ge", "Ge", "Ge", "Ge", "Ge", "Ge", "Ge", "Ge", "Ge", "Ge", "Ge", "Ge", "Ge", "Ge", "Ge", "Ge", "Ge", "Ge", "Ge", "Ge", "Ge", "Ge", "Ge", "Ge", "Ge", "Ge", "Ge", "Ge", "Ge", "Ge", "Ge", "Ge", "Ge", "Ge", "Ge", "Ge", "Ge", "Ge", "Ge", "Ge", "Ge", "Ge", "Ge", "Ge", "Ge", "Ge", "Ge", "Ge", "Ge", "Ge", "Ge", "Ge", "Ge", "Ta", "Ge", "Ge", "Ge", "Ge", "Ta", "Ta", "Ta", "Ta", "Ta", "Ta", "C", "C", "C", "C", "Ta", "C", "C", "Ta", "Ta", "Ta", "Ta", "Ta", "Ta", "Ta", "Ta", "Ta", "Ta", "Ta", "C", "C", "C", "C", "C", "C", "Ta", "C", "Ta", "C", "Ta", "C", "Ta", "C", "Ta", "C", "Ta", "C", "Ta", "C", "Ta", "C", "Ta", "C", "Ta", "C", "Ta", "C", "Ta", "C"], "cartesian_positions_angstrom": [[-1.335, 8.711, -15.734], [1.348, 7.353, -15.736], [-4.006, 10.039, -15.734], [-6.014, 6.025, -15.718], [-3.326, 4.683, -15.713], [-0.674, 3.355, -15.713], [-7.014, 4.03, -15.678], [-5.009, 8.019, -15.682], [-2.322, 6.687, -15.678], [-1.676, 1.349, -15.679], [-4.341, 2.689, -15.655], [0.343, 5.347, -15.657], [0.008, 8.032, -14.243], [2.688, 6.672, -14.202], [-2.676, 9.392, -14.199], [0.668, 2.689, -14.199], [-4.669, 5.348, -14.198], [-2.001, 4.018, -14.182], [-0.335, 0.66, -14.121], [-3.664, 7.377, -14.123], [-5.704, 3.37, -14.096], [1.705, 4.667, -14.098], [-3.027, 2.052, -14.063], [-0.974, 5.986, -14.064], [-1.735, 1.302, -12.613], [-2.267, 6.734, -12.614], [-7.057, 4.07, -12.633], [-4.971, 7.984, -12.638], [-4.412, 2.68, -12.54], [0.409, 5.356, -12.545], [0.006, 8.031, -11.574], [0.15, 2.861, -11.527], [-4.156, 5.178, -11.525], [-2.888, 9.429, -11.495], [2.892, 6.645, -11.494], [-1.511, 5.975, -10.097], [-2.495, 2.052, -10.095], [-6.018, 6.02, -10.023], [1.234, 6.005, -9.767], [-1.231, 10.052, -9.766], [-1.834, 7.963, -8.51], [1.837, 8.092, -8.507], [-2.005, 4.014, -8.616], [-6.014, 8.004, -8.523], [-6.024, 4.037, -8.521], [-3.948, 8.062, -7.168], [3.95, 7.992, -7.167], [-0.018, 3.927, -7.116], [-3.993, 4.101, -7.115], [0.0, 8.026, -6.921], [-0.003, 10.104, -5.657], [-4.001, 6.073, -5.686], [-4.013, 10.033, -5.697], [-0.011, 1.954, -5.686], [0.004, 5.949, -5.657], [2.007, 6.02, -4.257], [-2.007, 2.007, -4.257], [-2.007, 6.02, -4.257], [-2.007, 10.033, -4.257], [-6.02, 6.02, -4.257], [2.007, 8.027, -2.838], [-2.007, 4.013, -2.838], [-2.007, 8.027, -2.838], [-6.02, 4.013, -2.838], [-6.02, 8.027, -2.838], [-4.013, 8.027, -1.419], [0.0, 0.0, -1.419], [0.0, 4.013, -1.419], [0.0, 8.027, -1.419], [-4.013, 4.013, -1.419], [-4.013, 10.033, 0.0], [0.0, 2.007, 0.0], [0.0, 6.02, 0.0], [0.0, 10.033, 0.0], [-4.013, 6.02, 0.0], [-2.007, 6.02, 1.419], [-2.007, 10.033, 1.419], [-6.02, 6.02, 1.419], [2.007, 6.02, 1.419], [-2.007, 2.007, 1.419], [-2.007, 8.027, 2.838], [-6.02, 4.013, 2.838], [-6.02, 8.027, 2.838], [2.007, 8.027, 2.838], [-2.007, 4.013, 2.838], [0.0, 4.013, 4.257], [0.0, 8.027, 4.257], [-4.013, 4.013, 4.257], [-4.013, 8.027, 4.257], [0.0, 0.0, 4.257], [0.076, 6.028, 5.654], [0.029, 10.016, 5.716], [-4.028, 6.007, 5.729], [-4.037, 10.035, 5.618], [-0.032, 2.003, 5.708], [2.054, 6.799, 6.945], [-1.932, 5.991, 7.048], [-2.084, 10.017, 7.042], [-6.079, 6.054, 7.175], [-1.996, 1.433, 7.143], [-6.348, 3.975, 8.503], [-2.001, 8.014, 8.481], [0.47, 7.814, 8.88], [-1.731, 4.276, 8.832], [-6.321, 7.542, 9.174], [-5.31, 9.785, 9.205], [-2.398, 1.96, 9.823], [-0.124, 0.69, 10.084], [-0.28, 5.802, 10.296], [-4.764, 3.15, 10.189], [-3.8, 7.568, 10.167], [-0.943, 8.653, 11.251], [-0.253, 3.256, 11.199], [-3.571, 10.114, 11.269], [1.742, 7.376, 11.269], [-5.606, 5.884, 11.272], [-2.838, 4.716, 11.306], [-6.902, 6.65, 12.728], [-4.917, 10.672, 12.756], [-2.248, 9.348, 12.762], [0.394, 8.018, 12.771], [-5.916, 8.663, 12.812], [-1.561, 3.99, 12.774], [-4.24, 5.327, 12.789], [-2.588, 1.99, 12.823], [-3.269, 7.348, 12.822], [-7.926, 4.657, 12.848], [-0.572, 5.997, 12.903], [-5.242, 3.31, 12.863], [-0.232, 3.306, 14.299], [1.774, 7.34, 14.321], [-3.591, 10.007, 14.325], [-5.594, 5.99, 14.324], [-0.92, 8.674, 14.335], [-2.904, 4.661, 14.355], [-4.605, 8.013, 14.355], [0.783, 5.312, 14.366], [-1.251, 1.316, 14.376], [-1.927, 6.676, 14.386], [-6.599, 3.988, 14.377], [-3.908, 2.647, 14.386], [-5.929, 8.678, 15.957], [-4.254, 5.327, 15.988], [-7.944, 4.652, 15.985], [-2.254, 9.338, 15.998], [-0.567, 5.994, 15.991], [-6.935, 6.659, 15.986], [-2.587, 1.983, 15.969], [-4.928, 10.678, 15.984], [-3.262, 7.332, 15.972], [-1.57, 3.984, 15.984], [-5.252, 3.325, 15.979], [0.427, 8.002, 15.988], [-0.244, 3.322, 17.615], [-6.598, 3.985, 17.607], [1.762, 7.33, 17.643], [-4.6, 8.006, 17.61], [-2.911, 4.657, 17.62], [-1.241, 1.306, 17.61], [-0.904, 8.664, 17.622], [0.756, 5.328, 17.611], [-5.599, 6.0, 17.615], [-3.914, 2.646, 17.609], [-3.598, 10.008, 17.621], [-1.917, 6.668, 17.603]]}}], "notes_on_the_results": {"notes": ["at hole barriers under 0.02 eV the Fermi level is inside r²SCAN's own valence band, whose holes may hold the barrier up", "the search could add or remove atoms at the chemical potentials given, as if from a reservoir, and the interface energy includes what that gained; had the two crystals been their only source, with pure elements left over, the same cells would give 2.13 J/m², or less if those elements reacted in turn"]}, "run_times": ["structure search with the learned potential PET-MAD, 6 runs (106 to 225 atoms): 431 to 836 s each on 16 vCPUs (AMD EPYC, Intel Xeon).", "r²SCAN relaxation in our DFT code, 3 runs (165 to 177 atoms): 294 to 568 s each on 16 vCPUs (AMD EPYC, Intel Xeon).", "r²SCAN single point in our DFT code (177 atoms): 722 s on 16 vCPUs (AMD EPYC).", "r²SCAN single point in our DFT code, 2 runs (165 to 170 atoms): 142 to 343 s each on 60 vCPUs (AMD EPYC)."]}